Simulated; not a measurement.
{"material": "monolayer MoSe₂ on Ir(100)", "family": "contacts to monolayer semiconductors", "design": {"channel": "MoSe2", "contact": "Ir", "face": "(100)"}, "system": "monolayer MoSe₂ on Ir(100)", "channel": "MoSe₂", "contact": "Ir", "contact_structure": "fcc", "contact_face": "(100)", "method": "One unstrained sheet on a slab of the contact, relaxed in r²SCAN+rVV10 by our DFT code, with 0.1 eV of Gaussian smearing, from a structure that the learned potential PET-MAD had chosen and relaxed. The free sheet's HSE06 band edges, with spin–orbit shifts from r²SCAN in VASP, are placed by the electrostatic potential at the sheet's innermost atoms. The values are the cells' weighted mean.", "check_against_measurements": {"summary": "Against published spectra of 18 monolayers on clean conductors (such as those of Bruix et al.), hole barriers were 0.20 eV off (root mean square, and 0.64 at worst), and the change from one channel to another 0.13 eV off, while three monolayer transistors' electron barriers (Xing et al. and Liu et al.) were 0.16 to 0.63 eV under the calculated ones. The change from one contact to another is much less sure: in those spectra it was 0.23 eV off, no better than predicting no change (0.20), and in devices, mostly of thicker flakes that were calculated as one sheet, it was 0.34 eV off against 0.42, a gain that rests on one laboratory's series, with only 5 of 14 large calculated changes measured at half their size or more. One more measured contact gave no result, as its relaxation didn't settle. A later comparison, with one spectrum each of MoSSe, WSSe, PtTe₂, phosphorene, arsenene and PbI₂ (such as that of Sakano et al.), was worse: their hole barriers were 0.38 eV off (0.73 for phosphorene), and a change of channel 0.41 eV, against 0.73 for predicting none. Beyond those, only the dichalcogenides of Mo and W, PtSe₂, InSe and GaSe were compared. The other properties, the metallic compounds and most of the other contacts weren't.", "properties": {"electron barrier": {"bar": "missed, with an error of 0.23 eV in a change of contact in spectra, against 0.20 for predicting no change, though it met the bar in devices and, over all the spectra, for a change of channel", "least_change_taken_as_resolved": "0.45 eV"}, "hole barrier": {"bar": "missed, with an error of 0.23 eV in a change of contact in spectra, against 0.20 for predicting no change, though it met the bar in devices and, over all the spectra, for a change of channel", "least_change_taken_as_resolved": "0.45 eV"}}, "failed": {"a barrier's change between two contacts, against spectra": "an error in a change of 0.23 eV, against a bar of 0.40 and 0.20 for predicting no change, though it beat that against devices"}}, "limits": "This is an ideal, clean and static contact to an undoped sheet, unlike a metal that is evaporated straight onto one. The free sheet's edges are moved rigidly, which leaves out the contact's screening of the gap and the mixing of their states. Barriers read from transistors can be far lower. Only pure Fe, Co and Ni have spin, and no charge density wave is looked for, though a contact's free top layer can relax into one. The sheet can shift one thin slab's work function by up to about 0.3 eV.", "caution": "Some of these results are doubtful; see the notes after them.", "definitions": "The electron barrier is the sheet's conduction edge less the Fermi level, and the hole barrier the Fermi level less its valence edge. The spacing is between the two facing planes of atoms. The work of separation parts the two without letting either relax.", "free_sheet": {"structure": "2H", "lattice_A": [3.304, 3.304], "ionisation_energy_eV": 5.622, "electron_affinity_eV": 3.817}, "values": {"electron_barrier_eV": 0.938, "hole_barrier_eV": 0.867, "work_function_of_slab_underside_eV": 5.75, "vacuum_level_change_on_adding_sheet_eV": -1.061, "rigid_work_of_separation_J_per_m2": 1.36, "spacing_between_outer_planes_A": 2.408}, "cells": [{"contact_thickness": "5 planes", "contact_strains": [0.0251, -0.0239], "area_A2": 132.33, "weight": 0.5, "values": {"electron_barrier_eV": 0.947, "hole_barrier_eV": 0.858, "work_function_of_slab_underside_eV": 5.77, "vacuum_level_change_on_adding_sheet_eV": -1.071, "rigid_work_of_separation_J_per_m2": 1.336, "spacing_between_outer_planes_A": 2.413}, "largest_force_eV_per_A": 0.017, "structure_from_learned_potential": {"cell_A": [[-9.911, -5.722, 0.0], [3.304, -11.444, 0.0], [0.0, 0.0, 27.307]], "symbols": ["Mo", "Se", "Se", "Mo", "Se", "Se", "Mo", "Se", "Se", "Mo", "Se", "Se", "Mo", "Se", "Se", "Mo", "Se", "Se", "Mo", "Se", "Se", "Mo", "Se", "Se", "Mo", "Se", "Se", "Mo", "Se", "Se", "Mo", "Se", "Se", "Mo", "Se", "Se", "Mo", "Se", "Se", "Mo", "Se", "Se", "Ir", "Ir", "Ir", "Ir", "Ir", "Ir", "Ir", "Ir", "Ir", "Ir", "Ir", "Ir", "Ir", "Ir", "Ir", "Ir", "Ir", "Ir", "Ir", "Ir", "Ir", "Ir", "Ir", "Ir", "Ir", "Ir", "Ir", "Ir", "Ir", "Ir", "Ir", "Ir", "Ir", "Ir", "Ir", "Ir", "Ir", "Ir", "Ir", "Ir", "Ir", "Ir", "Ir", "Ir", "Ir", "Ir", "Ir", "Ir", "Ir", "Ir", "Ir", "Ir", "Ir", "Ir", "Ir", "Ir", "Ir", "Ir", "Ir", "Ir", "Ir", "Ir", "Ir", "Ir", "Ir", "Ir", "Ir", "Ir", "Ir", "Ir", "Ir", "Ir", "Ir", "Ir", "Ir", "Ir", "Ir", "Ir", "Ir", "Ir", "Ir", "Ir", "Ir", "Ir", "Ir", "Ir", "Ir", "Ir", "Ir", "Ir"], "positions_A": [[-9.612, -25.812, 18.626], [-9.558, -23.916, 20.289], [-9.61, -23.9, 16.921], [-11.201, -22.955, 18.634], [-11.181, -21.042, 20.285], [-11.156, -21.05, 16.998], [-12.858, -20.109, 18.636], [-12.886, -18.203, 20.281], [-12.865, -18.256, 16.941], [-7.903, -22.981, 18.615], [-7.885, -21.058, 20.267], [-7.823, -21.06, 16.957], [-9.523, -20.085, 18.614], [-9.586, -18.198, 20.278], [-9.53, -18.194, 16.897], [-11.248, -17.271, 18.606], [-11.272, -15.359, 20.272], [-11.326, -15.351, 16.961], [-4.621, -23.001, 18.614], [-4.609, -21.073, 20.265], [-4.578, -21.056, 16.96], [-6.236, -20.075, 18.623], [-6.279, -18.184, 20.293], [-6.239, -18.131, 16.949], [-7.945, -17.244, 18.624], [-7.966, -15.341, 20.291], [-7.99, -15.336, 17.001], [-9.63, -14.388, 18.628], [-9.579, -12.486, 20.286], [-9.615, -12.522, 16.93], [-2.964, -20.08, 18.632], [-2.953, -18.182, 20.3], [-2.968, -18.124, 16.965], [-4.618, -17.222, 18.646], [-4.617, -15.324, 20.308], [-4.618, -15.326, 17.019], [-6.295, -14.394, 18.644], [-6.282, -12.485, 20.289], [-6.291, -12.546, 16.958], [-4.635, -11.561, 18.611], [-4.636, -9.638, 20.268], [-4.669, -9.622, 16.957], [-8.077, -7.641, 14.529], [-6.062, -5.743, 14.572], [-4.061, -3.828, 14.599], [-2.023, -1.909, 14.542], [0.009, -0.011, 14.562], [-6.237, -9.535, 14.551], [-4.211, -7.636, 14.541], [-2.215, -5.728, 14.546], [-0.207, -3.824, 14.574], [-6.42, -13.326, 14.578], [-4.397, -11.433, 14.511], [-2.361, -9.534, 14.575], [-0.361, -7.62, 14.563], [1.641, -5.714, 14.517], [-4.592, -15.26, 14.609], [-2.566, -13.334, 14.566], [-0.534, -11.439, 14.531], [1.485, -9.532, 14.601], [-0.092, -1.907, 12.71], [-7.984, -5.722, 12.71], [-5.965, -3.815, 12.71], [-0.642, -13.352, 12.71], [1.376, -11.444, 12.71], [-8.167, -9.537, 12.71], [-6.148, -7.63, 12.71], [-4.13, -5.722, 12.71], [-2.111, -3.815, 12.71], [1.56, -7.63, 12.71], [-6.332, -11.444, 12.71], [-4.313, -9.537, 12.71], [-2.294, -7.63, 12.71], [-0.275, -5.722, 12.71], [-6.516, -15.259, 12.71], [-4.497, -13.352, 12.71], [-2.478, -11.444, 12.71], [-0.459, -9.537, 12.71], [-2.019, -1.907, 10.767], [-9.911, -5.722, 10.767], [-4.588, -15.259, 10.767], [-2.57, -13.352, 10.767], [-0.551, -11.444, 10.767], [-0.184, -3.815, 10.767], [-8.076, -7.63, 10.767], [-6.057, -5.722, 10.767], [-4.038, -3.815, 10.767], [-0.367, -7.63, 10.767], [1.652, -5.722, 10.767], [-6.24, -9.537, 10.767], [-4.221, -7.63, 10.767], [-2.202, -5.722, 10.767], [1.468, -9.537, 10.767], [-6.424, -13.352, 10.767], [-4.405, -11.444, 10.767], [-2.386, -9.537, 10.767], [-0.642, -13.352, 8.824], [1.376, -11.444, 8.824], [-6.516, -15.259, 8.824], [-4.497, -13.352, 8.824], [-2.478, -11.444, 8.824], [-2.111, -3.815, 8.824], [-0.092, -1.907, 8.824], [-7.984, -5.722, 8.824], [-5.965, -3.815, 8.824], [-2.294, -7.63, 8.824], [-0.275, -5.722, 8.824], [-8.167, -9.537, 8.824], [-6.148, -7.63, 8.824], [-4.13, -5.722, 8.824], [-0.459, -9.537, 8.824], [1.56, -7.63, 8.824], [-6.332, -11.444, 8.824], [-4.313, -9.537, 8.824], [-2.57, -13.352, 7.0], [-0.551, -11.444, 7.0], [1.468, -9.537, 7.0], [-6.424, -13.352, 7.0], [-4.405, -11.444, 7.0], [-4.038, -3.815, 7.0], [-2.019, -1.907, 7.0], [0.0, 0.0, 7.0], [-4.588, -15.259, 7.0], [-4.221, -7.63, 7.0], [-2.202, -5.722, 7.0], [-0.184, -3.815, 7.0], [-8.076, -7.63, 7.0], [-6.057, -5.722, 7.0], [-2.386, -9.537, 7.0], [-0.367, -7.63, 7.0], [1.652, -5.722, 7.0], [-6.24, -9.537, 7.0]]}, "structure_after_dft": {"cell_A": [[-9.911, -5.722, 0.0], [3.304, -11.444, 0.0], [0.0, 0.0, 27.307]], "symbols": ["Mo", "Se", "Se", "Mo", "Se", "Se", "Mo", "Se", "Se", "Mo", "Se", "Se", "Mo", "Se", "Se", "Mo", "Se", "Se", "Mo", "Se", "Se", "Mo", "Se", "Se", "Mo", "Se", "Se", "Mo", "Se", "Se", "Mo", "Se", "Se", "Mo", "Se", "Se", "Mo", "Se", "Se", "Mo", "Se", "Se", "Ir", "Ir", "Ir", "Ir", "Ir", "Ir", "Ir", "Ir", "Ir", "Ir", "Ir", "Ir", "Ir", "Ir", "Ir", "Ir", "Ir", "Ir", "Ir", "Ir", "Ir", "Ir", "Ir", "Ir", "Ir", "Ir", "Ir", "Ir", "Ir", "Ir", "Ir", "Ir", "Ir", "Ir", "Ir", "Ir", "Ir", "Ir", "Ir", "Ir", "Ir", "Ir", "Ir", "Ir", "Ir", "Ir", "Ir", "Ir", "Ir", "Ir", "Ir", "Ir", "Ir", "Ir", "Ir", "Ir", "Ir", "Ir", "Ir", "Ir", "Ir", "Ir", "Ir", "Ir", "Ir", "Ir", "Ir", "Ir", "Ir", "Ir", "Ir", "Ir", "Ir", "Ir", "Ir", "Ir", "Ir", "Ir", "Ir", "Ir", "Ir", "Ir", "Ir", "Ir", "Ir", "Ir", "Ir", "Ir", "Ir", "Ir"], "positions_A": [[-9.627, -25.809, 18.649], [-9.549, -23.903, 20.293], [-9.598, -23.892, 16.921], [-11.192, -22.949, 18.641], [-11.173, -21.031, 20.274], [-11.15, -21.048, 16.979], [-12.855, -20.1, 18.635], [-12.884, -18.2, 20.282], [-12.871, -18.246, 16.931], [-7.894, -22.972, 18.619], [-7.879, -21.05, 20.266], [-7.796, -21.049, 16.938], [-9.509, -20.078, 18.608], [-9.588, -18.195, 20.272], [-9.541, -18.184, 16.887], [-11.25, -17.264, 18.609], [-11.272, -15.356, 20.275], [-11.349, -15.334, 16.95], [-4.616, -22.981, 18.627], [-4.606, -21.07, 20.302], [-4.56, -21.038, 16.963], [-6.215, -20.076, 18.638], [-6.279, -18.176, 20.292], [-6.24, -18.127, 16.938], [-7.947, -17.243, 18.624], [-7.969, -15.34, 20.282], [-7.995, -15.332, 16.985], [-9.636, -14.38, 18.63], [-9.574, -12.482, 20.284], [-9.603, -12.508, 16.923], [-2.965, -20.083, 18.665], [-2.948, -18.166, 20.305], [-2.962, -18.122, 16.962], [-4.615, -17.219, 18.654], [-4.614, -15.317, 20.3], [-4.618, -15.327, 17.004], [-6.294, -14.39, 18.646], [-6.279, -12.483, 20.291], [-6.287, -12.537, 16.954], [-4.632, -11.542, 18.624], [-4.635, -9.636, 20.304], [-4.677, -9.598, 16.966], [-8.076, -7.654, 14.498], [-6.067, -5.75, 14.55], [-4.048, -3.809, 14.583], [-2.026, -1.908, 14.516], [0.015, -0.017, 14.542], [-6.24, -9.541, 14.522], [-4.217, -7.646, 14.51], [-2.226, -5.735, 14.525], [-0.198, -3.817, 14.56], [-6.42, -13.323, 14.553], [-4.401, -11.426, 14.483], [-2.371, -9.54, 14.563], [-0.359, -7.617, 14.534], [1.642, -5.71, 14.49], [-4.585, -15.25, 14.592], [-2.573, -13.331, 14.544], [-0.53, -11.441, 14.51], [1.483, -9.533, 14.585], [-0.092, -1.907, 12.699], [-7.984, -5.722, 12.699], [-5.965, -3.815, 12.699], [-0.642, -13.352, 12.699], [1.376, -11.444, 12.699], [-8.167, -9.537, 12.699], [-6.148, -7.63, 12.699], [-4.13, -5.722, 12.699], [-2.111, -3.815, 12.699], [1.56, -7.63, 12.699], [-6.332, -11.444, 12.699], [-4.313, -9.537, 12.699], [-2.294, -7.63, 12.699], [-0.275, -5.722, 12.699], [-6.516, -15.259, 12.699], [-4.497, -13.352, 12.699], [-2.478, -11.444, 12.699], [-0.459, -9.537, 12.699], [-2.019, -1.907, 10.772], [-9.911, -5.722, 10.772], [-4.588, -15.259, 10.772], [-2.57, -13.352, 10.772], [-0.551, -11.444, 10.772], [-0.184, -3.815, 10.772], [-8.076, -7.63, 10.772], [-6.057, -5.722, 10.772], [-4.038, -3.815, 10.772], [-0.367, -7.63, 10.772], [1.652, -5.722, 10.772], [-6.24, -9.537, 10.772], [-4.221, -7.63, 10.772], [-2.202, -5.722, 10.772], [1.468, -9.537, 10.772], [-6.424, -13.352, 10.772], [-4.405, -11.444, 10.772], [-2.386, -9.537, 10.772], [-0.642, -13.352, 8.825], [1.376, -11.444, 8.825], [-6.516, -15.259, 8.825], [-4.497, -13.352, 8.825], [-2.478, -11.444, 8.825], [-2.111, -3.815, 8.825], [-0.092, -1.907, 8.825], [-7.984, -5.722, 8.825], [-5.965, -3.815, 8.825], [-2.294, -7.63, 8.825], [-0.275, -5.722, 8.825], [-8.167, -9.537, 8.825], [-6.148, -7.63, 8.825], [-4.13, -5.722, 8.825], [-0.459, -9.537, 8.825], [1.56, -7.63, 8.825], [-6.332, -11.444, 8.825], [-4.313, -9.537, 8.825], [-2.57, -13.352, 7.02], [-0.551, -11.444, 7.02], [1.468, -9.537, 7.02], [-6.424, -13.352, 7.02], [-4.405, -11.444, 7.02], [-4.038, -3.815, 7.02], [-2.019, -1.907, 7.02], [0.0, 0.0, 7.02], [-4.588, -15.259, 7.02], [-4.221, -7.63, 7.02], [-2.202, -5.722, 7.02], [-0.184, -3.815, 7.02], [-8.076, -7.63, 7.02], [-6.057, -5.722, 7.02], [-2.386, -9.537, 7.02], [-0.367, -7.63, 7.02], [1.652, -5.722, 7.02], [-6.24, -9.537, 7.02]]}}, {"contact_thickness": "6 planes", "contact_strains": [0.0251, -0.0239], "area_A2": 132.33, "weight": 0.5, "values": {"electron_barrier_eV": 0.929, "hole_barrier_eV": 0.876, "work_function_of_slab_underside_eV": 5.73, "vacuum_level_change_on_adding_sheet_eV": -1.052, "rigid_work_of_separation_J_per_m2": 1.383, "spacing_between_outer_planes_A": 2.403}, "largest_force_eV_per_A": 0.015, "structure_from_learned_potential": {"cell_A": [[-9.911, -5.722, 0.0], [3.304, -11.444, 0.0], [0.0, 0.0, 29.237]], "symbols": ["Mo", "Se", "Se", "Mo", "Se", "Se", "Mo", "Se", "Se", "Mo", "Se", "Se", "Mo", "Se", "Se", "Mo", "Se", "Se", "Mo", "Se", "Se", "Mo", "Se", "Se", "Mo", "Se", "Se", "Mo", "Se", "Se", "Mo", "Se", "Se", "Mo", "Se", "Se", "Mo", "Se", "Se", "Mo", "Se", "Se", "Ir", "Ir", "Ir", "Ir", "Ir", "Ir", "Ir", "Ir", "Ir", "Ir", "Ir", "Ir", "Ir", "Ir", "Ir", "Ir", "Ir", "Ir", "Ir", "Ir", "Ir", "Ir", "Ir", "Ir", "Ir", "Ir", "Ir", "Ir", "Ir", "Ir", "Ir", "Ir", "Ir", "Ir", "Ir", "Ir", "Ir", "Ir", "Ir", "Ir", "Ir", "Ir", "Ir", "Ir", "Ir", "Ir", "Ir", "Ir", "Ir", "Ir", "Ir", "Ir", "Ir", "Ir", "Ir", "Ir", "Ir", "Ir", "Ir", "Ir", "Ir", "Ir", "Ir", "Ir", "Ir", "Ir", "Ir", "Ir", "Ir", "Ir", "Ir", "Ir", "Ir", "Ir", "Ir", "Ir", "Ir", "Ir", "Ir", "Ir", "Ir", "Ir", "Ir", "Ir", "Ir", "Ir", "Ir", "Ir", "Ir", "Ir", "Ir", "Ir", "Ir", "Ir", "Ir", "Ir", "Ir", "Ir", "Ir", "Ir", "Ir", "Ir", "Ir", "Ir", "Ir", "Ir", "Ir", "Ir"], "positions_A": [[-9.613, -25.815, 20.556], [-9.559, -23.919, 22.219], [-9.611, -23.903, 18.852], [-11.202, -22.958, 20.564], [-11.181, -21.045, 22.215], [-11.156, -21.054, 18.927], [-12.858, -20.112, 20.566], [-12.886, -18.206, 22.211], [-12.865, -18.26, 18.871], [-7.904, -22.984, 20.545], [-7.885, -21.06, 22.197], [-7.824, -21.064, 18.886], [-9.523, -20.088, 20.543], [-9.587, -18.201, 22.208], [-9.53, -18.197, 18.827], [-11.249, -17.274, 20.536], [-11.273, -15.362, 22.202], [-11.327, -15.354, 18.89], [-4.622, -23.005, 20.544], [-4.61, -21.076, 22.195], [-4.579, -21.06, 18.891], [-6.237, -20.078, 20.553], [-6.28, -18.188, 22.223], [-6.24, -18.133, 18.878], [-7.946, -17.247, 20.554], [-7.967, -15.344, 22.221], [-7.991, -15.338, 18.931], [-9.632, -14.391, 20.558], [-9.58, -12.489, 22.216], [-9.617, -12.525, 18.86], [-2.965, -20.082, 20.561], [-2.955, -18.185, 22.229], [-2.969, -18.127, 18.894], [-4.618, -17.225, 20.576], [-4.618, -15.327, 22.237], [-4.619, -15.328, 18.948], [-6.296, -14.397, 20.573], [-6.283, -12.488, 22.219], [-6.292, -12.549, 18.888], [-4.636, -11.565, 20.54], [-4.636, -9.642, 22.197], [-4.669, -9.625, 18.887], [-8.078, -7.642, 16.458], [-6.063, -5.744, 16.502], [-4.062, -3.828, 16.527], [-2.024, -1.908, 16.471], [0.009, -0.012, 16.491], [-6.237, -9.535, 16.479], [-4.211, -7.636, 16.47], [-2.216, -5.728, 16.476], [-0.208, -3.824, 16.503], [-6.42, -13.324, 16.507], [-4.397, -11.432, 16.44], [-2.36, -9.533, 16.504], [-0.36, -7.618, 16.493], [1.641, -5.714, 16.446], [-4.592, -15.26, 16.536], [-2.566, -13.333, 16.495], [-0.533, -11.439, 16.46], [1.485, -9.532, 16.529], [-0.092, -1.907, 14.637], [-7.984, -5.722, 14.637], [-5.965, -3.815, 14.637], [-0.642, -13.352, 14.637], [1.376, -11.444, 14.637], [-8.167, -9.537, 14.637], [-6.148, -7.63, 14.637], [-4.13, -5.722, 14.637], [-2.111, -3.815, 14.637], [1.56, -7.63, 14.637], [-6.332, -11.444, 14.637], [-4.313, -9.537, 14.637], [-2.294, -7.63, 14.637], [-0.275, -5.722, 14.637], [-6.516, -15.259, 14.637], [-4.497, -13.352, 14.637], [-2.478, -11.444, 14.637], [-0.459, -9.537, 14.637], [-2.019, -1.907, 12.707], [-9.911, -5.722, 12.707], [-4.588, -15.259, 12.707], [-2.57, -13.352, 12.707], [-0.551, -11.444, 12.707], [-0.184, -3.815, 12.707], [-8.076, -7.63, 12.707], [-6.057, -5.722, 12.707], [-4.038, -3.815, 12.707], [-0.367, -7.63, 12.707], [1.652, -5.722, 12.707], [-6.24, -9.537, 12.707], [-4.221, -7.63, 12.707], [-2.202, -5.722, 12.707], [1.468, -9.537, 12.707], [-6.424, -13.352, 12.707], [-4.405, -11.444, 12.707], [-2.386, -9.537, 12.707], [-0.642, -13.352, 10.758], [1.376, -11.444, 10.758], [-6.516, -15.259, 10.758], [-4.497, -13.352, 10.758], [-2.478, -11.444, 10.758], [-2.111, -3.815, 10.758], [-0.092, -1.907, 10.758], [-7.984, -5.722, 10.758], [-5.965, -3.815, 10.758], [-2.294, -7.63, 10.758], [-0.275, -5.722, 10.758], [-8.167, -9.537, 10.758], [-6.148, -7.63, 10.758], [-4.13, -5.722, 10.758], [-0.459, -9.537, 10.758], [1.56, -7.63, 10.758], [-6.332, -11.444, 10.758], [-4.313, -9.537, 10.758], [-2.57, -13.352, 8.826], [-0.551, -11.444, 8.826], [1.468, -9.537, 8.826], [-6.424, -13.352, 8.826], [-4.405, -11.444, 8.826], [-4.038, -3.815, 8.826], [-2.019, -1.907, 8.826], [0.0, 0.0, 8.826], [-4.588, -15.259, 8.826], [-4.221, -7.63, 8.826], [-2.202, -5.722, 8.826], [-0.184, -3.815, 8.826], [-8.076, -7.63, 8.826], [-6.057, -5.722, 8.826], [-2.386, -9.537, 8.826], [-0.367, -7.63, 8.826], [1.652, -5.722, 8.826], [-6.24, -9.537, 8.826], [-4.497, -13.352, 7.0], [-2.478, -11.444, 7.0], [-0.459, -9.537, 7.0], [1.56, -7.63, 7.0], [-6.332, -11.444, 7.0], [-5.965, -3.815, 7.0], [-0.642, -13.352, 7.0], [1.376, -11.444, 7.0], [-6.516, -15.259, 7.0], [-6.148, -7.63, 7.0], [-4.13, -5.722, 7.0], [-2.111, -3.815, 7.0], [-0.092, -1.907, 7.0], [-7.984, -5.722, 7.0], [-4.313, -9.537, 7.0], [-2.294, -7.63, 7.0], [-0.275, -5.722, 7.0], [-8.167, -9.537, 7.0]]}, "structure_after_dft": {"cell_A": [[-9.911, -5.722, 0.0], [3.304, -11.444, 0.0], [0.0, 0.0, 29.237]], "symbols": ["Mo", "Se", "Se", "Mo", "Se", "Se", "Mo", "Se", "Se", "Mo", "Se", "Se", "Mo", "Se", "Se", "Mo", "Se", "Se", "Mo", "Se", "Se", "Mo", "Se", "Se", "Mo", "Se", "Se", "Mo", "Se", "Se", "Mo", "Se", "Se", "Mo", "Se", "Se", "Mo", "Se", "Se", "Mo", "Se", "Se", "Ir", "Ir", "Ir", "Ir", "Ir", "Ir", "Ir", "Ir", "Ir", "Ir", "Ir", "Ir", "Ir", "Ir", "Ir", "Ir", "Ir", "Ir", "Ir", "Ir", "Ir", "Ir", "Ir", "Ir", "Ir", "Ir", "Ir", "Ir", "Ir", "Ir", "Ir", "Ir", "Ir", "Ir", "Ir", "Ir", "Ir", "Ir", "Ir", "Ir", "Ir", "Ir", "Ir", "Ir", "Ir", "Ir", "Ir", "Ir", "Ir", "Ir", "Ir", "Ir", "Ir", "Ir", "Ir", "Ir", "Ir", "Ir", "Ir", "Ir", "Ir", "Ir", "Ir", "Ir", "Ir", "Ir", "Ir", "Ir", "Ir", "Ir", "Ir", "Ir", "Ir", "Ir", "Ir", "Ir", "Ir", "Ir", "Ir", "Ir", "Ir", "Ir", "Ir", "Ir", "Ir", "Ir", "Ir", "Ir", "Ir", "Ir", "Ir", "Ir", "Ir", "Ir", "Ir", "Ir", "Ir", "Ir", "Ir", "Ir", "Ir", "Ir", "Ir", "Ir", "Ir", "Ir", "Ir", "Ir"], "positions_A": [[-9.629, -25.813, 20.563], [-9.55, -23.909, 22.211], [-9.596, -23.894, 18.837], [-11.189, -22.952, 20.559], [-11.173, -21.036, 22.195], [-11.148, -21.05, 18.903], [-12.856, -20.104, 20.556], [-12.888, -18.203, 22.199], [-12.872, -18.252, 18.848], [-7.894, -22.975, 20.538], [-7.877, -21.054, 22.186], [-7.796, -21.05, 18.86], [-9.508, -20.081, 20.53], [-9.59, -18.198, 22.192], [-9.54, -18.188, 18.804], [-11.252, -17.269, 20.528], [-11.277, -15.36, 22.192], [-11.348, -15.342, 18.868], [-4.618, -22.985, 20.542], [-4.604, -21.075, 22.217], [-4.561, -21.04, 18.875], [-6.213, -20.08, 20.556], [-6.279, -18.181, 22.21], [-6.238, -18.129, 18.856], [-7.948, -17.248, 20.544], [-7.972, -15.344, 22.202], [-7.996, -15.338, 18.908], [-9.639, -14.384, 20.549], [-9.574, -12.486, 22.202], [-9.607, -12.513, 18.84], [-2.965, -20.087, 20.579], [-2.947, -18.172, 22.221], [-2.958, -18.121, 18.881], [-4.615, -17.221, 20.573], [-4.615, -15.321, 22.221], [-4.618, -15.33, 18.927], [-6.297, -14.396, 20.566], [-6.281, -12.486, 22.206], [-6.291, -12.545, 18.872], [-4.635, -11.547, 20.538], [-4.638, -9.64, 22.217], [-4.679, -9.604, 18.874], [-8.079, -7.657, 16.428], [-6.07, -5.755, 16.481], [-4.05, -3.812, 16.509], [-2.026, -1.91, 16.447], [0.015, -0.018, 16.473], [-6.241, -9.541, 16.452], [-4.217, -7.647, 16.438], [-2.23, -5.737, 16.454], [-0.199, -3.819, 16.486], [-6.419, -13.32, 16.483], [-4.398, -11.422, 16.414], [-2.371, -9.538, 16.488], [-0.357, -7.616, 16.463], [1.642, -5.708, 16.418], [-4.584, -15.25, 16.518], [-2.572, -13.33, 16.474], [-0.528, -11.438, 16.442], [1.486, -9.53, 16.511], [-0.092, -1.907, 14.619], [-7.984, -5.722, 14.619], [-5.965, -3.815, 14.619], [-0.642, -13.352, 14.619], [1.376, -11.444, 14.619], [-8.167, -9.537, 14.619], [-6.148, -7.63, 14.619], [-4.13, -5.722, 14.619], [-2.111, -3.815, 14.619], [1.56, -7.63, 14.619], [-6.332, -11.444, 14.619], [-4.313, -9.537, 14.619], [-2.294, -7.63, 14.619], [-0.275, -5.722, 14.619], [-6.516, -15.259, 14.619], [-4.497, -13.352, 14.619], [-2.478, -11.444, 14.619], [-0.459, -9.537, 14.619], [-2.019, -1.907, 12.703], [-9.911, -5.722, 12.703], [-4.588, -15.259, 12.703], [-2.57, -13.352, 12.703], [-0.551, -11.444, 12.703], [-0.184, -3.815, 12.703], [-8.076, -7.63, 12.703], [-6.057, -5.722, 12.703], [-4.038, -3.815, 12.703], [-0.367, -7.63, 12.703], [1.652, -5.722, 12.703], [-6.24, -9.537, 12.703], [-4.221, -7.63, 12.703], [-2.202, -5.722, 12.703], [1.468, -9.537, 12.703], [-6.424, -13.352, 12.703], [-4.405, -11.444, 12.703], [-2.386, -9.537, 12.703], [-0.642, -13.352, 10.772], [1.376, -11.444, 10.772], [-6.516, -15.259, 10.772], [-4.497, -13.352, 10.772], [-2.478, -11.444, 10.772], [-2.111, -3.815, 10.772], [-0.092, -1.907, 10.772], [-7.984, -5.722, 10.772], [-5.965, -3.815, 10.772], [-2.294, -7.63, 10.772], [-0.275, -5.722, 10.772], [-8.167, -9.537, 10.772], [-6.148, -7.63, 10.772], [-4.13, -5.722, 10.772], [-0.459, -9.537, 10.772], [1.56, -7.63, 10.772], [-6.332, -11.444, 10.772], [-4.313, -9.537, 10.772], [-2.57, -13.352, 8.845], [-0.551, -11.444, 8.845], [1.468, -9.537, 8.845], [-6.424, -13.352, 8.845], [-4.405, -11.444, 8.845], [-4.038, -3.815, 8.845], [-2.019, -1.907, 8.845], [0.0, 0.0, 8.845], [-4.588, -15.259, 8.845], [-4.221, -7.63, 8.845], [-2.202, -5.722, 8.845], [-0.184, -3.815, 8.845], [-8.076, -7.63, 8.845], [-6.057, -5.722, 8.845], [-2.386, -9.537, 8.845], [-0.367, -7.63, 8.845], [1.652, -5.722, 8.845], [-6.24, -9.537, 8.845], [-4.497, -13.352, 7.033], [-2.478, -11.444, 7.033], [-0.459, -9.537, 7.033], [1.56, -7.63, 7.033], [-6.332, -11.444, 7.033], [-5.965, -3.815, 7.033], [-0.642, -13.352, 7.033], [1.376, -11.444, 7.033], [-6.516, -15.259, 7.033], [-6.148, -7.63, 7.033], [-4.13, -5.722, 7.033], [-2.111, -3.815, 7.033], [-0.092, -1.907, 7.033], [-7.984, -5.722, 7.033], [-4.313, -9.537, 7.033], [-2.294, -7.63, 7.033], [-0.275, -5.722, 7.033], [-8.167, -9.537, 7.033]]}}], "notes_on_the_results": {"notes": ["the sheet is chemically bound, by over 1 J/m², so mixed states may lie in its gap, and the barriers only say where the free sheet's edges would lie"]}, "run_times": ["starting structure from the learned potential PET-MAD, 2 runs (132 to 150 atoms): 67 to 69 s each on 16 vCPUs (Intel Xeon).", "r²SCAN+rVV10 relaxation in our DFT code, 2 runs (132 to 150 atoms): 737 to 2,885 s each on 60 vCPUs (AMD EPYC, Intel Xeon).", "r²SCAN+rVV10 single point in our DFT code, 2 runs (132 to 150 atoms): 408 to 3,172 s each on 60 vCPUs (Intel Xeon).", "r²SCAN+rVV10 single points on the whole and its two parts in our DFT code, 2 runs (132 to 150 atoms): 297 to 1,806 s each on 60 vCPUs (AMD EPYC, Intel Xeon)."]}